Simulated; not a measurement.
{"formula": "La2Ni4Ge3P", "space_group": "P-4m2", "property": "relaxed structure and formation energy", "method": {"name": "r²SCAN", "program": "dft", "known_error": "On alloys and other crystals with few anions or none in our tests, it missed measured formation enthalpies by 0.05 eV per atom and volumes by 1.5% on average. Its competing phases and elements may have used any of our builds. Put on one zero, their energies agreed within 0.13 meV per atom in nine of ten, but about one magnetic run in fifty ended in another state."}, "notes": ["A learned potential took the relaxation's first steps, and DFT finished it. No distortion of lower symmetry was looked for, except any that an order of spins or orbitals brings, so the crystal may be unstable against one.", "The hull is built from a list of measured and predicted phases of these elements, in the same method. Most of those were relaxed by a learned potential and then loosely by DFT, which in a few left the potential's cell as it was.", "In our tests the cohesive energies of 22 transition metals missed by 0.4 eV per atom on average, and a compound carries its elements' errors in proportion.", "The states at the Fermi level are averaged over about 0.1 eV.", "A label such as Ni1 counts that element's sites, in the structure's order."], "values": {"formation_energy_eV_per_atom": -0.765, "energy_above_hull_meV_per_atom": 47, "cohesive_energy_eV_per_atom": 4.91, "band_gap_eV": 0.0, "states_at_fermi_level_per_eV_per_atom": 0.6, "unenhanced_sommerfeld_coefficient_mJ_per_K2_per_mol_of_atoms": 1.41, "density_g_per_cm3": 7.56, "volume_Å3_per_atom": 16.73, "magnetic_order": "none", "dimensions_of_bonding": 3, "is_polar": false, "nearest_neighbours_Å": {"Ni–Ge": 2.34, "Ni–P": 2.34, "La–Ge": 3.15}, "neighbours": {"La": "6 Ge (2 at 3.15 and 4 at 3.20 Å), 2 P at 3.15 Å and 9 Ni (4 at 3.20, 4 at 3.23 and 1 at 3.41 Å) [1 more Ge at 3.63 Å]", "Ni1 and Ni2": "4 Ge at 2.42 Å, 4 Ni at 2.96 Å and 4 La at 3.20 Å", "Ni3": "3 Ge (2 at 2.34 and 1 at 2.51 Å), 2 P at 2.34 Å and 5 La (4 at 3.23 and 1 at 3.41 Å)", "Ge1": "4 Ni at 2.34 Å and 4 La at 3.15 Å", "Ge2": "5 Ni (4 at 2.42 and 1 at 2.51 Å) and 4 La at 3.20 Å [1 more La at 3.63 Å]", "P": "4 Ni at 2.34 Å and 4 La at 3.15 Å [PNi₄La₄ triangular dodecahedron]"}, "shortest_distances_of_other_pairs_Å": {"Ge–Ge": 3.82}, "lowest_mixture_of_other_formulas": [{"formula": "LaNi2Ge2", "space_group": "I4/mmm", "share_of_atoms": 0.5, "formation_energy_eV_per_atom": -0.701, "structure_is_from": "the Materials Project"}, {"formula": "LaNi2GeP", "space_group": "P4/nmm", "share_of_atoms": 0.5, "formation_energy_eV_per_atom": -0.923, "structure_is_from": "OQMD"}], "energy_above_that_mixture_meV_per_atom": 47}, "structure": {"cell": {"a": 4.187, "c": 9.543}, "sites": [["La", "2g", 0, 0.5, 0.2535], ["Ni", "1a", 0, 0, 0], ["Ni", "1b", 0.5, 0.5, 0], ["Ni", "2g", 0, 0.5, 0.6105], ["Ge", "1c", 0.5, 0.5, 0.5], ["Ge", "2g", 0, 0.5, 0.8732], ["P", "1d", 0, 0, 0.5]], "relaxed_in": "r²SCAN", "before_relaxation": {"source": "a calculated one from the Alexandria database", "space_group": "P-4m2", "cell": {"a": 4.215, "c": 9.57}, "sites": [["La", "2g", 0, 0.5, 0.2541], ["Ni", "1a", 0, 0, 0], ["Ni", "1b", 0.5, 0.5, 0], ["Ni", "2g", 0, 0.5, 0.6123], ["Ge", "1c", 0.5, 0.5, 0.5], ["Ge", "2g", 0, 0.5, 0.8723], ["P", "1d", 0, 0, 0.5]]}}, "notes_on_the_results": {"notes": ["The formation energy is relative to double hcp La, ferromagnetic fcc Ni, diamond Ge and black P (measured enthalpies usually start from red P or else from white P, which lies higher).", "Another structure of this formula, one from the Materials Project in space group P4mm, lies 30 meV per atom below the crystal. That structure has a formation energy of −0.796 eV per atom and 16.9 Å³ per atom, and is listed with 10 atoms in its primitive cell. On its own mesh of k-points, that structure's gap is zero in r²SCAN.", "No lower state came from starting with parallel or opposed spins. The first, coarse run had moments, which died in the relaxation."]}, "run_times": {"relaxation_and_ground_state": ["The learned potential PET-OMat, first guess at the structure, which DFT may not use (10 atoms): 7 s on 4 vCPUs (Intel Xeon).", "r²SCAN single point, 10 runs: from 16 s (10 atoms, 216 k-points, light settings) to 1.8 min (20 atoms, 98 k-points, spin-polarised, light settings) on 4 vCPUs (Intel Xeon), summing to 6.2 min.", "r²SCAN single point, 2 runs (20 atoms, spin-polarised, light settings): 40 s (108 k-points) and 47 s (128 k-points) on 16 vCPUs (Intel Xeon).", "r²SCAN relaxation, 2 runs (10 atoms, 256 k-points, spin-polarised): 27 s (4 steps) and 30 s (5 steps) on 16 vCPUs (Intel Xeon).", "r²SCAN single point with band energies (10 atoms, 256 k-points, bands at 144 k-points): 16 s on 16 vCPUs (Intel Xeon).", "Together these used 68 vCPU-minutes."]}}